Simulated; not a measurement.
{"formula": "Li5US5", "space_group": "C2/m", "property": "orbital make-up of the electronic states", "method": {"name": "r²SCAN, with Löwdin's projections of the states", "program": "our DFT code", "known_error": "In our tests on 61 crystals, our DFT code and VASP agreed within 0.05 eV on a centre and 1 point on a share nine times in ten, but another choice of orbitals often changes a share by 10 to 60% of itself, and typically moves a centre by 0.1 eV, or by 0.3 for an early metal's d and 0.7 for a metal's p."}, "notes": ["Our DFT code projects the states on free atoms' orbitals, made orthogonal by Löwdin's method, and our own script averages over energy, so counts and shares are approximate.", "A shell's centre is the mean energy of the middle 80% of its filled states, over all its element's atoms, and its marks are the means around their 10% and 90% points. Its count includes its share of the bonds, so a formally empty shell has one too.", "Energies are from the valence-band top, and states are counted down to −12 eV, or −17 for U 6d and S 3p. A shell may have gaps between its marks, so its centre is a mean and needn't be a level. Weight in a distant band can pull a mark far out, and the centre too.", "In reality the 5f states of U are much changed by spin–orbit coupling and by correlation, which are left out, so their figures are only a rough guide.", "The shares of the highest filled and the lowest empty state are means over any states that are degenerate with them. Those within 0.3 eV can differ, since a flatter band nearby can outweigh that state.", "The rest of the states lies in shells that aren't named, such as most elements' outer s, or in no orbital, as between the atoms. Most metals' empty p shells aren't projected on, so their neighbours' counts and shares take in part of that weight.", "The d shell of U is wide enough to take in part of the neighbours' states, so its weight in the filled states can be too high.", "The remaining notes are on the crystal's structure and ground state.", "A partly filled 5f shell has several states in r²SCAN, and a calculation can end in one that is up to 0.1 eV per atom above the lowest, with another gap and another ranking of the magnetic orders.", "The ground state's moments on uranium are the spins alone, without the orbital moments that spin–orbit coupling brings. The real moments on uranium, and their order, may be quite different, or they may vanish.", "r²SCAN puts the filled 5f levels of uranium too high and the empty ones too low, so the real gap may be much wider than r²SCAN's.", "With spin–orbit coupling a gap in r²SCAN is usually too narrow, so it needn't be nearer the real one than the gap without.", "r²SCAN can choose the wrong magnetic order, or give one to a crystal that really has none."], "structure": {"cell": {"a": 12.111, "b": 5.259, "c": 7.362, "beta": 109.87}, "sites": [["Li", "2a", 0, 0, 0], ["Li", "4i", 0.3054, 0, 0.177], ["Li", "4i", 0.3099, 0, 0.6334], ["U", "2c", 0, 0, 0.5], ["S", "2d", 0, 0.5, 0.5], ["S", "4i", 0.1503, 0, 0.3191], ["S", "4i", 0.1683, 0, 0.8279]], "relaxed_in": "r²SCAN", "starting_structure": "a calculated one from the Alexandria database"}, "values": {"filled_shells": {"U 6d": {"electrons_per_atom": 2.8, "centre_eV": null, "lower_mark_eV": null, "upper_mark_eV": -1.9}, "U 5f": {"electrons_per_atom": 2.9, "centre_eV": -0.96, "lower_mark_eV": -2.4, "upper_mark_eV": 0.0}, "S 3p": {"electrons_per_atom": 4.8, "centre_eV": -2.05, "lower_mark_eV": -3.4, "upper_mark_eV": -0.8}}, "shares_within_0.3_eV_of_the_valence_band_top_percent": {"U 5f": 99, "S 3p": 1}, "shares_within_0.3_eV_of_the_conduction_band_bottom_percent": {"U 5f": 79, "S 3p": 14, "U 6d": 1, "the rest": 5}, "shares_of_the_highest_filled_state_percent": {"U 5f": 99}, "shares_of_the_lowest_empty_state_percent": {"U 5f": 79, "S 3p": 12, "U 6d": 2, "the rest": 6}}, "ground_state": {"method": "r²SCAN", "program": "our DFT code", "energy_above_hull_meV_per_atom": 29, "magnetic_order": "antiferromagnetic"}, "notes_on_the_results": {"notes": ["Part of U 6d lies far down, among the s bands, which pull its lower mark down to −12.0 eV, and can pull its centre too, which comes out at −4.65 eV, so neither is given as a value."]}, "run_times": {"this_property": ["Our DFT code, r²SCAN single point with density of states (22 atoms, 48 k-points, 504-point k-mesh for the density of states, spin-polarised): 1.8 min on 16 vCPUs (Intel Xeon)."]}}